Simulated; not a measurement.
{"formula": "AgAuTe4", "space_group": "P2/c", "property": "orbital make-up of the electronic states", "method": {"name": "r²SCAN+rVV10, with Löwdin's projections of the states", "program": "our DFT code", "known_error": "In our tests on 61 crystals, our DFT code and VASP agreed within 0.05 eV on a centre and 1 point on a share nine times in ten, but another choice of orbitals often changes a share by 10 to 60% of itself, and typically moves a centre by 0.1 eV, or by 0.3 for an early metal's d and 0.7 for a metal's p."}, "notes": ["Our DFT code projects the states on free atoms' orbitals, made orthogonal by Löwdin's method, and our own script averages over energy, so counts and shares are approximate.", "A shell's centre is the mean energy of the middle 80% of its filled states, over all its element's atoms, and its marks are the means around their 10% and 90% points. Its count includes its share of the bonds, so a formally empty shell has one too.", "Energies are from the Fermi level, and states are counted down to −12 eV, or −17 for Te 5s and Te 5p. A shell may have gaps between its marks, so its centre is a mean and needn't be a level. Weight in a distant band can pull a mark far out, and the centre too.", "Densities of states are of both spins, and are converged to about 5%, except beside narrow peaks and in dips. Those at the Fermi level are averaged over about 0.1 eV, so beside a steep edge they take in its tail.", "The rest of the states lies in shells that aren't named, such as most elements' outer s, or in no orbital, as between the atoms. Most metals' empty p shells aren't projected on, so their neighbours' counts and shares take in part of that weight.", "These states are calculated without spin–orbit coupling, which would split Au 5d and Te 5p.", "The remaining notes are on the crystal's structure and ground state.", "r²SCAN+rVV10 puts Cu's and Ag's filled d levels too high, so such a compound's gap is typically 0.6 to 1.1 eV too narrow, and can close."], "structure": {"cell": {"a": 8.928, "b": 4.51, "c": 10.204, "beta": 124.06}, "sites": [["Ag", "2e", 0, 0.0196, 0.25], ["Au", "2b", 0.5, 0.5, 0], ["Te", "4g", 0.2036, 0.4686, 0.2046], ["Te", "4g", 0.3071, 0.0992, 0.0453]], "relaxed_in": "r²SCAN+rVV10", "starting_structure": "a measured one from the Crystallography Open Database"}, "values": {"filled_shells": {"Ag 4d": {"electrons_per_atom": 9.8, "centre_eV": -4.41, "lower_mark_eV": -5.2, "upper_mark_eV": -3.1}, "Au 5d": {"electrons_per_atom": 9.5, "centre_eV": -5.08, "lower_mark_eV": -6.2, "upper_mark_eV": -3.5}, "Te 5s": {"electrons_per_atom": 1.9, "centre_eV": -11.6, "lower_mark_eV": -13.1, "upper_mark_eV": -6.7}, "Te 5p": {"electrons_per_atom": 4.2, "centre_eV": -3.22, "lower_mark_eV": -6.2, "upper_mark_eV": -0.9}}, "states_at_the_fermi_level_per_eV_per_atom": 0.041, "mean_states_per_eV_per_atom_in_ranges_from_the_fermi_level": {"−1.5 to 0 eV": 0.51, "−0.3 to 0 eV": 0.099, "0 to 0.3 eV": 0.076, "0 to 1.5 eV": 0.4}, "shares_at_the_fermi_level_percent": {"Te 5p": 78, "Au 5d": 7, "Ag 4d": 5, "Te 5s": 3, "the rest": 6}, "states_at_the_fermi_level_per_eV_per_atom_of_its_element": {"Ag 4d": 0.013, "Au 5d": 0.016, "Te 5s": 0.002, "Te 5p": 0.048}}, "ground_state": {"method": "r²SCAN+rVV10", "program": "our DFT code", "energy_above_hull_meV_per_atom": 0, "magnetic_order": "none"}, "notes_on_the_results": {"notes": ["Within 1.5 eV of the Fermi level the density of states, per eV and atom and averaged over about 0.1 eV, is highest (0.78) at −0.95 eV. Within 1.5 eV of the Fermi level it is lowest (0.030) at +0.05 eV."]}, "run_times": {"this_property": ["Our DFT code, r²SCAN+rVV10 single point with density of states (12 atoms, 200 k-points, 960-point k-mesh for the density of states): 64 s on 16 vCPUs (AMD EPYC)."]}}